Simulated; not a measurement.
{"formula": "KFeIrP2", "space_group": "I-4m2", "property": "band gap", "method": {"name": "HSE06, without phonons or spin–orbit coupling", "program": "dft", "known_error": "In our tests HSE06 closed several narrow gaps, of up to 0.3 eV, and an optical one of 0.75 eV. A zero can also be false where the real crystal has a lower symmetry."}, "notes": ["The run keeps the crystal's symmetry, so it could miss a gap that needs orbitals or charges to order.", "The remaining notes are on the crystal's structure and ground state.", "r²SCAN can give a metal moments that are too large, or that the real one lacks, and can choose the wrong order."], "caution": "The crystal's structure or ground state is in some doubt; see the notes after the results.", "values": {"band_gap_eV": 0.0}, "structure": {"cell": {"a": 3.881, "c": 13.096}, "sites": [["K", "2a", 0, 0, 0], ["Fe", "2c", 0, 0.5, 0.25], ["Ir", "2d", 0, 0.5, 0.75], ["P", "4e", 0, 0, 0.3446]], "relaxed_in": "r²SCAN", "starting_structure": "a calculated one from the Alexandria database"}, "ground_state": {"method": "r²SCAN", "program": "dft", "energy_above_hull_meV_per_atom": 0, "band_gap_eV": 0.0, "band_gap_with_spin_orbit_eV": 0.0, "magnetic_order": "antiferromagnetic"}, "notes_on_the_results": {"notes": ["The bands touch, cross or nearly do, so any gap is under 0.05 eV.", "The band edges aren't followed once the gap has closed, so how far the bands overlap or have crossed is unknown.", "The remaining notes are on the crystal's structure and ground state.", "The ground state's bands, in r²SCAN, touch or overlap only slightly, and that functional can close a real gap."]}, "run_times": {"this_property": ["HSE06 single point with band energies, 5 runs (10 atoms, 72 k-points, spin-polarised): from 35 s (bands at 15 k-points) to 1.8 min (bands at 10 k-points) on 16 vCPUs, summing to 6.0 min.", "HSE06 single point (10 atoms, 72 k-points, spin-polarised): 15 s on 16 vCPUs (AMD EPYC).", "Together these used 1.7 vCPU-hours."]}}